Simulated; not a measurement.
{"property": "core-level binding energies and their shifts (XPS)", "surface": "bare Co(0001)", "species": "AlMe3 (trimethylaluminium), after a reaction on the surface. It is split into CH3Al (bonded to the surface's Co) and 2 × CH3 (bonded to the surface's Co). Within the adsorbate 2 Al–C bonds opened.", "structure_from": "r²SCAN+rVV10 in our DFT code relaxed it, after a search with a learned potential. That search was for the whole adsorbate and met this product on the way, so other products may lie lower, and the barrier to it wasn't calculated. In that functional it lies at -2.39 eV from the clean slab and the free adsorbate.", "series": ["Core levels of the products of the adsorption of the methylaluminium chlorides on bare Co(0001), changing the number of Cl", "Core levels of the products of the adsorption of compounds of Al on bare Co(0001), changing the ligands", "Core levels of the products of the adsorption of the compounds MMe3 on bare Co(0001), changing the central atom M", "Core levels of the products of the adsorption of AlMe3 on the close-packed faces of bare metals, changing the metal", "Core levels of the products of the adsorption of AlMe3 on the metals, nitrides and oxides that meet in selective deposition, changing the surface"], "slab": "The slab was cut from the bulk crystal, with 4 atomic layers. The lowest 2 are held at the bulk's places. Here its cell has 64 Co, Al, 3 C and 9 H in all, on 0.84 nm², which makes 1.19 of the added species per nm².", "definition": "A binding energy is the energy that takes one electron out of that atom's core shell, with the other electrons relaxed and the nuclei held, as in the main line of an X-ray photoelectron spectrum (XPS). It counts from the Fermi level. For a shift from a gas, the clean face's work function is added. A shift is this line less the other, so that a positive one is a higher binding energy. Its initial-state part is the change in the depth of the shell's Kohn–Sham level without a hole, and its final-state part is the rest, which is negative where the hole is better screened. Satellites, multiplets and vibrations are left out.", "method": "Plane-wave PAW DFT in VASP 6.6.1, in r²SCAN, RPBE and PBEsol, all on that one structure, with a cutoff of 450 eV, real-space projectors, Gaussian smearing of 0.15 eV, a shifted 3×3 mesh, and the Coulomb kernel cut off across the vacuum. The PAW files are Co, Al_GW, C and H. Each energy is the difference of two self-consistent total energies, with and without the hole (ΔSCF). The hole is spherical and has no spin, and the rest of the core is frozen. The runs are spin-polarised, with a free moment. The electron goes to the Fermi level. Our own classical correction, for a charge and its mirror image with the calculated dipole, takes out the repulsion of the hole's periodic images. Charges are Bader's, from critic2, and count the hole's own. They're only a rough guide to a shift, since a hole makes its atom's basin swell, and the border between two atoms of one element moves easily. So a species' gain of Bader electrons overstates what the hole draws from the slab, most of all where its atom is bonded to the surface. A bond here is a distance within about 0.4 Å of the sum of two covalent radii. For H that is 0.3 Å, so a line's fragment may be named without an H that bridges to the surface.", "scale": "The calculation gives only differences, so each functional is made to match one measured line of each element, which no shift depends on: Al 2p3/2 at 72.7 eV from the Fermi level in aluminium (as given by Preobrajenski et al., 2021); C 1s at 290.84 eV in CH4 gas (as given by Wang and Chong, 2025); Co 2p3/2 at 778.06 eV from the Fermi level in CoTe₂ (as given by Shelke et al., 2025).", "known_errors": "Our lab check was on faces of metals, clean and with atoms or small molecules. r²SCAN missed 19 measured shifts of the substrate's own top atoms by 0.07 eV on average, or 20% of their mean size (RPBE by 0.06 eV and PBEsol by 0.06 eV), and by 0.1 at most, and had the right sign in 15 of the 15 of 0.2 eV or more. It missed 34 binding energies by 0.20 eV on average, or 0.05% (RPBE by 0.26 eV and PBEsol by 0.27 eV), and by 0.7 at most. In a change of those from one species or surface to another it missed by 0.29 eV, or 23% of the changes' mean size. That met our own marks. It had no case like this one, with such a species on this sort of substrate, so these values' errors may be larger. The scale of Al and Co is set in a metallic crystal, and carries over to other materials less well. On such scales r²SCAN's binding energies of gases were off from measurements by -0.1 to +0.1 eV for Sn, -1.2 to -0.3 eV for Ti, -1.1 to -0.3 eV for Cr, +0.3 to +0.4 eV for Fe and +0.2 to +0.9 eV for Co (at most 0.3%), and no other element was tested. A distance between such a line and another element's has that error too, and shifts between like compounds should be surer. On the molecules by which we chose the PAW files, r²SCAN's shifts differed on average from those of all-electron PySCF, whose whole core relaxes, by 0.15 eV for Al (6%; 6 molecules; 0.09 eV in the final-state part alone), 0.05 eV for C (1%; 10 molecules; 0.03 eV in the final-state part alone) and 0.04 eV for Co (5%; 2 molecules; 0.17 eV in the final-state part alone). In tests on Al, Cu or Ru, a line moved by 0.02 eV on average and 0.07 at most with the holes twice as far apart, at the same coverage (6 holes, in PBEsol); by 0.01 eV on average and 0.02 at most with a finer k-mesh (6 holes, in PBEsol); by 0.04 eV on average and 0.14 at most with a cutoff of 600 eV and exact projectors (6 holes, in r²SCAN). At the top of a tall species the holes' distance moved one by 0.11 eV. No thicker slab of a metal was tested. No shift of a surface species from a free molecule was checked against measurements, and such a one also has the error of the face's vacuum level. The lines are for this coverage, and include the field of the species in the other cells. In three PBEsol tests outside metals, a quarter of the coverage moved a line by 0.14 to 0.37 eV, or 14 to 27% of the species' change to the vacuum level. A line also depends on its structure: bonds 0.02 Å shorter moved one molecule's Hf 4f by 0.22 eV.", "substrate": {"about": "Its own lines are of a hole in a supercell of 36 atoms of the bulk crystal, at the slab's calculated lattice. The scales' crystals have lattices of their own, so even a pure metal's line can differ a little from the one that sets its scale.", "binding_energy_eV": {"Co 2p3/2": {"r²SCAN": 778.42, "RPBE": 778.29, "PBEsol": 778.35}}, "clean_face's_work_function_eV": {"r²SCAN": 5.01, "RPBE": 4.78, "PBEsol": 5.1}, "work_function_with_the_species_in_r²SCAN_eV": 4.02}, "lines": [{"line": "Al 2p3/2", "atom": "Al1", "which_is": "Al in CH3Al, bonded to C, and to 3 Co of the surface", "atoms_like_it_with_itself": 1, "bond_lengths_ang": {"C": [1.95], "surface Co": [2.4, 2.41, 2.42]}, "height_over_the_clean_face's_outermost_heavy_atom_ang": 1.9, "binding_energy_eV": {"r²SCAN": 72.51, "RPBE": 72.49, "PBEsol": 72.53}, "shifts": [{"from": "free AlMe3's Al bonded to 3 C", "eV": {"r²SCAN": -1.82, "RPBE": -2.01, "PBEsol": -1.69}, "initial-state_part_in_r²SCAN_eV": 1.76, "final-state_part_in_r²SCAN_eV": -3.58}], "in_r²SCAN": {"bader_charge_without_and_with_the_hole_e": [1.73, 0.65], "species'_gain_of_bader_electrons_with_the_hole": 1.92, "correction_for_the_hole's_images_already_included_eV": 0.0}}, {"line": "C 1s", "atom": "C2", "which_is": "C in CH3, bonded to 3 H, and to 3 Co of the surface", "atoms_like_it_with_itself": 2, "bond_lengths_ang": {"H": [1.11, 1.11, 1.11], "surface Co": [2.16, 2.16, 2.17]}, "height_over_the_clean_face's_outermost_heavy_atom_ang": 1.7, "binding_energy_eV": {"r²SCAN": 283.88, "RPBE": 283.96, "PBEsol": 284.01}, "shifts": [{"from": "free AlMe3's C bonded to 3 H and Al", "eV": {"r²SCAN": -0.56, "RPBE": -0.7, "PBEsol": -0.43}, "initial-state_part_in_r²SCAN_eV": 2.65, "final-state_part_in_r²SCAN_eV": -3.21}], "in_r²SCAN": {"bader_charge_without_and_with_the_hole_e": [-0.44, -1.24], "species'_gain_of_bader_electrons_with_the_hole": 0.66, "range_of_the_like_atoms'_initial-state_shifts_from_this_one_eV": [0.0, 0.06], "correction_for_the_hole's_images_already_included_eV": -0.01}}, {"line": "C 1s", "atom": "C3", "which_is": "C in CH3Al, bonded to 3 H and Al", "atoms_like_it_with_itself": 1, "bond_lengths_ang": {"H": [1.09, 1.09, 1.09], "Al": [1.95]}, "height_over_the_clean_face's_outermost_heavy_atom_ang": 3.9, "doubt": "With a hole in every cell the work function is under 2 eV, so the species probably draws too many electrons. In one such test, putting the holes twice as far apart cut those by 30%, and the line by 0.11 eV.", "binding_energy_eV": {"r²SCAN": 283.81, "RPBE": 283.85, "PBEsol": 283.85}, "shifts": [{"from": "free AlMe3's C bonded to 3 H and Al", "eV": {"r²SCAN": -0.63, "RPBE": -0.81, "PBEsol": -0.59}, "initial-state_part_in_r²SCAN_eV": 1.41, "final-state_part_in_r²SCAN_eV": -2.04}], "in_r²SCAN": {"bader_charge_without_and_with_the_hole_e": [-0.75, -1.35], "species'_gain_of_bader_electrons_with_the_hole": 0.92, "correction_for_the_hole's_images_already_included_eV": -0.21}}, {"line": "Co 2p3/2", "atom": "Co4", "which_is": "surface Co bonded to 9 Co, and to Al of the species", "atoms_like_it_with_itself": 3, "bond_lengths_ang": {"Co": "2.39 to 2.50", "species Al": [2.42]}, "height_over_the_clean_face's_outermost_heavy_atom_ang": 0.0, "doubt": "The atom has a moment, so its measured line is split by the hole's spin, and this is only about the mean of those parts.", "binding_energy_eV": {"r²SCAN": 778.37, "RPBE": 778.16, "PBEsol": 778.19}, "shifts": [{"from": "the substrate's own line", "eV": {"r²SCAN": -0.05, "RPBE": -0.13, "PBEsol": -0.16}, "initial-state_part_in_r²SCAN_eV": -0.08, "final-state_part_in_r²SCAN_eV": 0.03}], "in_r²SCAN": {"bader_charge_without_and_with_the_hole_e": [-0.38, -0.37], "moment_without_and_with_the_hole_muB": [1.71, 0.39], "correction_for_the_hole's_images_already_included_eV": 0.0}}, {"line": "Co 2p3/2", "atom": "Co5", "which_is": "surface Co bonded to 9 Co, and to C of the species", "atoms_like_it_with_itself": 6, "bond_lengths_ang": {"Co": "2.42 to 2.50", "species C": [2.15]}, "height_over_the_clean_face's_outermost_heavy_atom_ang": 0.1, "doubt": "The atom has a moment, so its measured line is split by the hole's spin, and this is only about the mean of those parts.", "binding_energy_eV": {"r²SCAN": 778.37, "RPBE": 778.2, "PBEsol": 778.25}, "shifts": [{"from": "the substrate's own line", "eV": {"r²SCAN": -0.05, "RPBE": -0.1, "PBEsol": -0.1}, "initial-state_part_in_r²SCAN_eV": -0.08, "final-state_part_in_r²SCAN_eV": 0.03}], "in_r²SCAN": {"bader_charge_without_and_with_the_hole_e": [0.11, 0.0], "moment_without_and_with_the_hole_muB": [1.8, 0.48], "correction_for_the_hole's_images_already_included_eV": 0.0}}], "agreement_of_the_functionals": {"shifts_whose_sign_they_agree_on": 3, "shifts_whose_sign_they_disagree_on": 0, "other_shifts_within_0.1_eV_of_zero_in_one_or_more": 2, "their_mean_span": "0.20 eV, or 32% of the shifts' mean size"}, "clean_face's_top_atoms'_binding_energies_in_r²SCAN_eV": ["Co bonded to 9 Co, 0.0 Å deep: 778.28", "Co bonded to 12 Co, 1.9 Å deep: 778.47"], "structure": {"about": "In Å, with z along the outward normal. The atoms with lines are numbered, and the rest of the species and the slab's nearest atoms follow.", "cell_ang": [[9.853, 0.0, 0.0], [-4.927, 8.533, 0.0], [0.0, 0.0, 21.0]], "atoms": ["Al1 0.00 0.00 0.00", "C2 4.93 1.40 -0.26", "C3 0.00 0.02 1.95", "Co4 -0.01 -1.47 -1.92", "Co5 3.68 4.95 -1.87", "C 2.44 4.24 -0.26", "H 2.42 3.22 0.18", "H 1.55 4.76 0.16", "H 3.32 4.75 0.18", "H 4.03 0.90 0.17", "H 4.94 2.42 0.16", "H 5.80 0.88 0.18", "H 0.88 0.54 2.34", "H -0.89 0.54 2.33", "H 0.00 -0.99 2.35", "Co 1.23 4.95 -1.88", "Co 3.67 0.69 -1.88", "Co 4.95 2.81 -1.90", "Co 2.42 2.84 -1.89", "Co 6.16 0.67 -1.88", "Co -0.03 -2.88 -3.86", "Co 1.24 0.69 -1.94", "Co -1.26 0.69 -1.94", "Co 1.22 -0.74 -3.87", "Co 3.68 3.53 -3.83", "Co -1.24 -0.74 -3.88", "Co 1.21 -3.58 -1.96", "Co 2.44 5.66 -3.84", "Co 2.43 -1.44 -1.92", "Co -2.45 -1.40 -1.95", "Co 4.88 -5.77 -1.93", "Co 2.48 -5.70 -1.96", "Co 4.91 -1.48 -1.97", "Co 2.45 -2.86 -3.87", "Co 1.22 3.54 -3.85", "Co 4.91 -7.14 -3.88", "Co 1.21 -5.00 -3.87", "Co 3.68 -3.58 -1.96", "Co 4.91 1.40 -3.85"]}, "run_times": ["the ground state of a slab in VASP, in PBEsol and then RPBE and then r²SCAN (77 atoms): 4,952 s on 16 vCPUs (AMD EPYC).", "a core hole of a slab in VASP, in PBEsol and then RPBE and then r²SCAN, 5 runs (77 atoms): 3,736 to 9,933 s each on 16 vCPUs (AMD EPYC, Intel Xeon)."]}